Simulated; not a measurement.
{"formula": "BiP3O9", "space_group": "C222_1", "property": "infrared spectrum", "method": {"name": "r²SCAN, from the harmonic vibrations at Γ and the Born charges", "program": "dft", "known_error": "In our tests of r²SCAN on 200 measured infrared and Raman lines of 41 crystals, half of the frequencies were within 1.6% and nine in ten within 7%, soft ones worst, but no intensity was compared with a measurement."}, "notes": ["By symmetry, the optical modes are 18A, seen in Raman spectra alone; and 20B1 + 19B2 + 18B3, seen in both Raman and infrared spectra.", "Only a few kinds of bond are examined in naming a mode's motion, so it may also stretch others.", "The lines are at their harmonic, transverse frequencies. Stability away from Γ wasn't calculated. Intensities are areas, averaged over directions and for a mole of the formula as it's written. A relative one has the largest as 100, and is null where symmetry forbids the line. Brackets give the direction of the field that is absorbed. Only the main shares of the kinetic energy are given.", "The values leave out spin–orbit coupling.", "The remaining notes are on the crystal's structure and ground state.", "With spin–orbit coupling a gap in r²SCAN is usually too narrow, so it needn't be nearer the real one than the gap without."], "caution": "Some of these results are doubtful; see the notes after them.", "structure": {"cell": {"a": 8.614, "b": 11.151, "c": 7.241}, "sites": [["Bi", "4a", 0.1401, 0, 0], ["P", "4a", 0.7451, 0, 0], ["P", "8c", 0.0101, 0.3246, 0.4542], ["O", "4b", 0, 0.378, 0.25], ["O", "8c", 0.0181, 0.1942, 0.041], ["O", "8c", 0.1336, 0.3914, 0.9511], ["O", "8c", 0.1562, 0.3713, 0.5387], ["O", "8c", 0.1616, 0.0238, 0.6711]], "relaxed_in": "r²SCAN", "starting_structure": "a calculated one from the Alexandria database"}, "values": {"infrared_active_lines": 57, "strongest_line_cm-1": 1250, "its_intensity_km_per_mol": 2279, "total_intensity_km_per_mol": 12239, "highest_polar_longitudinal_frequency_cm-1": 1352, "lines": [{"frequency_cm-1": 22, "symmetry": "B2 (∥ b)", "relative_intensity": 0, "raman_active": true, "kinetic_energy": "O 91%"}, {"frequency_cm-1": 39, "symmetry": "B1 (∥ c)", "relative_intensity": 0, "raman_active": true, "kinetic_energy": "O 59%, Bi 38%"}, {"frequency_cm-1": 42, "symmetry": "B1 (∥ c)", "relative_intensity": 0, "raman_active": true, "kinetic_energy": "O 70%, P 22%"}, {"frequency_cm-1": 70, "symmetry": "A", "relative_intensity": null, "raman_active": true, "kinetic_energy": "Bi 78%"}, {"frequency_cm-1": 75, "symmetry": "B2 (∥ b)", "relative_intensity": 0, "raman_active": true, "kinetic_energy": "Bi 86%"}, {"frequency_cm-1": 76, "symmetry": "B1 (∥ c)", "relative_intensity": 5, "raman_active": true, "kinetic_energy": "Bi 44%, O 42%"}, {"frequency_cm-1": 77, "symmetry": "B3 (∥ a)", "relative_intensity": 0, "raman_active": true, "kinetic_energy": "O 68%, P 32%"}, {"frequency_cm-1": 98, "symmetry": "B1 (∥ c)", "relative_intensity": 4, "raman_active": true, "kinetic_energy": "O 41%, Bi 37%, P 22%"}, {"frequency_cm-1": 110, "symmetry": "B1 (∥ c)", "relative_intensity": 1, "raman_active": true, "kinetic_energy": "O 74%, P 17%"}, {"frequency_cm-1": 112, "symmetry": "B3 (∥ a)", "relative_intensity": 8, "raman_active": true, "kinetic_energy": "O 46%, Bi 41%"}, {"frequency_cm-1": 112, "symmetry": "A", "relative_intensity": null, "raman_active": true, "kinetic_energy": "O 64%, P 21%"}, {"frequency_cm-1": 120, "symmetry": "B2 (∥ b)", "relative_intensity": 2, "raman_active": true, "kinetic_energy": "O 57%, Bi 23%, P 20%"}, {"frequency_cm-1": 136, "symmetry": "B2 (∥ b)", "relative_intensity": 13, "raman_active": true, "kinetic_energy": "O 60%, Bi 25%"}, {"frequency_cm-1": 145, "symmetry": "B1 (∥ c)", "relative_intensity": 5, "raman_active": true, "kinetic_energy": "O 83%, P 17%"}, {"frequency_cm-1": 149, "symmetry": "B2 (∥ b)", "relative_intensity": 0, "raman_active": true, "kinetic_energy": "O 83%"}, {"frequency_cm-1": 151, "symmetry": "B3 (∥ a)", "relative_intensity": 3, "raman_active": true, "kinetic_energy": "O 87%"}, {"frequency_cm-1": 153, "symmetry": "B1 (∥ c)", "relative_intensity": 0, "raman_active": true, "kinetic_energy": "O 77%"}, {"frequency_cm-1": 155, "symmetry": "A", "relative_intensity": null, "raman_active": true, "kinetic_energy": "O 86%"}, {"frequency_cm-1": 188, "symmetry": "B2 (∥ b)", "relative_intensity": 0, "raman_active": true, "kinetic_energy": "O 80%"}, {"frequency_cm-1": 198, "symmetry": "A", "relative_intensity": null, "raman_active": true, "kinetic_energy": "O 81%"}, {"frequency_cm-1": 201, "symmetry": "B3 (∥ a)", "relative_intensity": 8, "raman_active": true, "kinetic_energy": "O 87%"}, {"frequency_cm-1": 232, "symmetry": "A", "relative_intensity": null, "raman_active": true, "kinetic_energy": "O 87%"}, {"frequency_cm-1": 256, "symmetry": "B3 (∥ a)", "relative_intensity": 1, "raman_active": true, "kinetic_energy": "O 94%"}, {"frequency_cm-1": 262, "symmetry": "B1 (∥ c)", "relative_intensity": 0, "raman_active": true, "kinetic_energy": "O 90%"}, {"frequency_cm-1": 264, "symmetry": "B2 (∥ b)", "relative_intensity": 0, "raman_active": true, "kinetic_energy": "O 77%, P 23%"}, {"frequency_cm-1": 280, "symmetry": "A", "relative_intensity": null, "raman_active": true, "kinetic_energy": "O 92%"}, {"frequency_cm-1": 281, "symmetry": "B3 (∥ a)", "relative_intensity": 0, "raman_active": true, "kinetic_energy": "O 81%, P 19%"}, {"frequency_cm-1": 326, "symmetry": "B2 (∥ b)", "relative_intensity": 0, "raman_active": true, "kinetic_energy": "O 92%"}, {"frequency_cm-1": 326, "symmetry": "B3 (∥ a)", "relative_intensity": 0, "raman_active": true, "kinetic_energy": "O 88%"}, {"frequency_cm-1": 333, "symmetry": "B1 (∥ c)", "relative_intensity": 3, "raman_active": true, "kinetic_energy": "O 88%"}, {"frequency_cm-1": 336, "symmetry": "A", "relative_intensity": null, "raman_active": true, "kinetic_energy": "O 88%"}, {"frequency_cm-1": 347, "symmetry": "A", "relative_intensity": null, "raman_active": true, "kinetic_energy": "O 89%"}, {"frequency_cm-1": 348, "symmetry": "B3 (∥ a)", "relative_intensity": 0, "raman_active": true, "kinetic_energy": "O 92%"}, {"frequency_cm-1": 358, "symmetry": "B2 (∥ b)", "relative_intensity": 0, "raman_active": true, "kinetic_energy": "O 90%"}, {"frequency_cm-1": 376, "symmetry": "B1 (∥ c)", "relative_intensity": 0, "raman_active": true, "kinetic_energy": "O 85%"}, {"frequency_cm-1": 398, "symmetry": "B2 (∥ b)", "relative_intensity": 0, "raman_active": true, "kinetic_energy": "O 86%"}, {"frequency_cm-1": 426, "symmetry": "A", "relative_intensity": null, "raman_active": true, "kinetic_energy": "O 95%"}, {"frequency_cm-1": 442, "symmetry": "B1 (∥ c)", "relative_intensity": 8, "raman_active": true, "kinetic_energy": "O 59%, P 41%"}, {"frequency_cm-1": 450, "symmetry": "B1 (∥ c)", "relative_intensity": 0, "raman_active": true, "kinetic_energy": "O 62%, P 38%"}, {"frequency_cm-1": 453, "symmetry": "B2 (∥ b)", "relative_intensity": 18, "raman_active": true, "kinetic_energy": "O 58%, P 42%"}, {"frequency_cm-1": 461, "symmetry": "B3 (∥ a)", "relative_intensity": 9, "raman_active": true, "kinetic_energy": "O 73%, P 27%"}, {"frequency_cm-1": 466, "symmetry": "A", "relative_intensity": null, "raman_active": true, "kinetic_energy": "O 74%, P 25%"}, {"frequency_cm-1": 479, "symmetry": "B3 (∥ a)", "relative_intensity": 6, "raman_active": true, "kinetic_energy": "O 76%, P 23%"}, {"frequency_cm-1": 482, "symmetry": "B1 (∥ c)", "relative_intensity": 5, "raman_active": true, "kinetic_energy": "O 68%, P 31%"}, {"frequency_cm-1": 514, "symmetry": "B3 (∥ a)", "relative_intensity": 9, "raman_active": true, "kinetic_energy": "O 73%, P 26%"}, {"frequency_cm-1": 515, "symmetry": "A", "relative_intensity": null, "raman_active": true, "kinetic_energy": "O 78%, P 22%"}, {"frequency_cm-1": 523, "symmetry": "B2 (∥ b)", "relative_intensity": 0, "raman_active": true, "kinetic_energy": "O 68%, P 32%"}, {"frequency_cm-1": 550, "symmetry": "B2 (∥ b)", "relative_intensity": 3, "raman_active": true, "kinetic_energy": "O 74%, P 26%"}, {"frequency_cm-1": 550, "symmetry": "A", "relative_intensity": null, "raman_active": true, "kinetic_energy": "O 73%, P 27%"}, {"frequency_cm-1": 554, "symmetry": "B3 (∥ a)", "relative_intensity": 2, "raman_active": true, "kinetic_energy": "O 76%, P 24%"}, {"frequency_cm-1": 567, "symmetry": "B1 (∥ c)", "relative_intensity": 5, "raman_active": true, "kinetic_energy": "O 74%, P 26%"}, {"frequency_cm-1": 674, "symmetry": "B3 (∥ a)", "relative_intensity": 0, "raman_active": true, "kinetic_energy": "P 54%, O 46%"}, {"frequency_cm-1": 679, "symmetry": "A", "relative_intensity": null, "raman_active": true, "kinetic_energy": "O 52%, P 48%"}, {"frequency_cm-1": 705, "symmetry": "B2 (∥ b)", "relative_intensity": 0, "raman_active": true, "kinetic_energy": "P 51%, O 49%"}, {"frequency_cm-1": 750, "symmetry": "A", "relative_intensity": null, "raman_active": true, "kinetic_energy": "P 61%, O 39%"}, {"frequency_cm-1": 765, "symmetry": "B1 (∥ c)", "relative_intensity": 11, "raman_active": true, "kinetic_energy": "P 62%, O 38%"}, {"frequency_cm-1": 814, "symmetry": "B2 (∥ b)", "relative_intensity": 3, "raman_active": true, "kinetic_energy": "P 68%, O 32%", "motion": "stretches P–O"}, {"frequency_cm-1": 936, "symmetry": "B1 (∥ c)", "relative_intensity": 24, "raman_active": true, "kinetic_energy": "O 87%", "motion": "stretches P–O"}, {"frequency_cm-1": 985, "symmetry": "B3 (∥ a)", "relative_intensity": 22, "raman_active": true, "kinetic_energy": "O 81%, P 19%", "motion": "stretches P–O"}, {"frequency_cm-1": 986, "symmetry": "B2 (∥ b)", "relative_intensity": 41, "raman_active": true, "kinetic_energy": "O 81%, P 19%", "motion": "stretches P–O"}, {"frequency_cm-1": 1036, "symmetry": "A", "relative_intensity": null, "raman_active": true, "kinetic_energy": "O 75%, P 25%", "motion": "stretches P–O"}, {"frequency_cm-1": 1041, "symmetry": "B1 (∥ c)", "relative_intensity": 20, "raman_active": true, "kinetic_energy": "O 78%, P 22%", "motion": "stretches P–O"}, {"frequency_cm-1": 1070, "symmetry": "B3 (∥ a)", "relative_intensity": 1, "raman_active": true, "kinetic_energy": "O 98%", "motion": "stretches P–O"}, {"frequency_cm-1": 1080, "symmetry": "A", "relative_intensity": null, "raman_active": true, "kinetic_energy": "O 88%", "motion": "stretches P–O"}, {"frequency_cm-1": 1098, "symmetry": "B3 (∥ a)", "relative_intensity": 62, "raman_active": true, "kinetic_energy": "O 72%, P 28%", "motion": "stretches P–O"}, {"frequency_cm-1": 1111, "symmetry": "B1 (∥ c)", "relative_intensity": 3, "raman_active": true, "kinetic_energy": "O 84%, P 16%", "motion": "stretches P–O"}, {"frequency_cm-1": 1138, "symmetry": "B3 (∥ a)", "relative_intensity": 23, "raman_active": true, "kinetic_energy": "O 74%, P 26%", "motion": "stretches P–O"}, {"frequency_cm-1": 1143, "symmetry": "B2 (∥ b)", "relative_intensity": 2, "raman_active": true, "kinetic_energy": "O 74%, P 26%", "motion": "stretches P–O"}, {"frequency_cm-1": 1147, "symmetry": "B1 (∥ c)", "relative_intensity": 67, "raman_active": true, "kinetic_energy": "O 54%, P 46%", "motion": "stretches P–O"}, {"frequency_cm-1": 1156, "symmetry": "B2 (∥ b)", "relative_intensity": 0, "raman_active": true, "kinetic_energy": "O 54%, P 46%", "motion": "stretches P–O"}, {"frequency_cm-1": 1170, "symmetry": "A", "relative_intensity": null, "raman_active": true, "kinetic_energy": "O 68%, P 32%", "motion": "stretches P–O"}, {"frequency_cm-1": 1238, "symmetry": "B1 (∥ c)", "relative_intensity": 0, "raman_active": true, "kinetic_energy": "O 54%, P 46%", "motion": "stretches P–O"}, {"frequency_cm-1": 1238, "symmetry": "B3 (∥ a)", "relative_intensity": 35, "raman_active": true, "kinetic_energy": "O 56%, P 44%", "motion": "stretches P–O"}, {"frequency_cm-1": 1250, "symmetry": "B2 (∥ b)", "relative_intensity": 100, "raman_active": true, "kinetic_energy": "O 54%, P 45%", "motion": "stretches P–O"}, {"frequency_cm-1": 1259, "symmetry": "A", "relative_intensity": null, "raman_active": true, "kinetic_energy": "O 57%, P 43%", "motion": "stretches P–O"}]}, "ground_state": {"method": "r²SCAN", "program": "dft", "energy_above_hull_meV_per_atom": 6, "magnetic_order": "none"}, "notes_on_the_results": {"notes": ["The Born charges, as means over directions and each element's atoms, are 5.03 for Bi, 3.86 for P and −1.85 for O. A line's dipole needn't follow from the mean Born charges, since their principal values run from −3.51 to −0.89 for O.", "The lowest vibration at Γ, at 22 cm⁻¹, is too near zero to tell whether the crystal would distort.", "The stiffness against its softest strain is too small, or too uncertain, to tell whether the structure is mechanically stable.", "The remaining notes are on the crystal's structure and ground state.", "The crystal lies 6 meV per atom above another structure of this formula, a measured one (COD 2106720) in space group P2_1/c.", "Without spin–orbit coupling, a wide gap in r²SCAN of an oxide of Bi is typically within about 10% of the measured edge of absorption."]}, "run_times": {"this_property": ["r²SCAN DFPT Γ-point phonons, permittivity and Born charges with their ground state (26 atoms, 32 k-points, further k-points of its own for the field's response): 61 s on 16 vCPUs (Intel Xeon)."]}}